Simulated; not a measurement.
{"formula": "Li2BeSiO4", "space_group": "C222_1", "property": "infrared spectrum", "method": {"name": "r²SCAN, from the harmonic vibrations at Γ and the Born charges", "program": "dft", "known_error": "In our tests of r²SCAN on 200 measured infrared and Raman lines of 41 crystals, half of the frequencies were within 1.6% and nine in ten within 7%, soft ones worst, but no intensity was compared with a measurement."}, "notes": ["By symmetry, the optical modes are 10A, seen in Raman spectra alone; and 13B1 + 11B2 + 11B3, seen in both Raman and infrared spectra.", "Only a few kinds of bond are examined in naming a mode's motion, so it may also stretch others.", "The lines are at their harmonic, transverse frequencies. Stability away from Γ wasn't calculated. Intensities are areas, averaged over directions and for a mole of the formula as it's written. A relative one has the largest as 100, and is null where symmetry forbids the line. Brackets give the direction of the field that is absorbed. Only the main shares of the kinetic energy are given.", "The remaining notes are on the crystal's structure and ground state.", "A real form can lie above another if it is made at high pressure or temperature. DFT can also misrank two forms, as r²SCAN puts rutile above anatase, and hcp Co above bcc.", "The gap in r²SCAN is typically 20 to 30% too narrow, by our tests."], "caution": "Some of these results are doubtful; see the notes after them.", "values": {"infrared_active_lines": 35, "strongest_line_cm-1": 908, "its_intensity_km_per_mol": 619, "total_intensity_km_per_mol": 5362, "highest_polar_longitudinal_frequency_cm-1": 1079, "lines": [{"frequency_cm-1": 138, "symmetry": "B1 (∥ c)", "relative_intensity": 0, "raman_active": true, "kinetic_energy": "O 70%, Li 16%"}, {"frequency_cm-1": 208, "symmetry": "B3 (∥ a)", "relative_intensity": 1, "raman_active": true, "kinetic_energy": "O 61%, Si 26%"}, {"frequency_cm-1": 234, "symmetry": "B2 (∥ b)", "relative_intensity": 0, "raman_active": true, "kinetic_energy": "O 77%"}, {"frequency_cm-1": 235, "symmetry": "B1 (∥ c)", "relative_intensity": 0, "raman_active": true, "kinetic_energy": "Li 49%, O 46%"}, {"frequency_cm-1": 256, "symmetry": "B1 (∥ c)", "relative_intensity": 0, "raman_active": true, "kinetic_energy": "Li 41%, O 39%, Si 19%"}, {"frequency_cm-1": 258, "symmetry": "B3 (∥ a)", "relative_intensity": 29, "raman_active": true, "kinetic_energy": "Li 81%, O 15%"}, {"frequency_cm-1": 288, "symmetry": "A", "relative_intensity": null, "raman_active": true, "kinetic_energy": "O 64%, Si 32%"}, {"frequency_cm-1": 317, "symmetry": "B1 (∥ c)", "relative_intensity": 0, "raman_active": true, "kinetic_energy": "O 73%"}, {"frequency_cm-1": 332, "symmetry": "A", "relative_intensity": null, "raman_active": true, "kinetic_energy": "O 73%"}, {"frequency_cm-1": 338, "symmetry": "B3 (∥ a)", "relative_intensity": 3, "raman_active": true, "kinetic_energy": "O 87%"}, {"frequency_cm-1": 354, "symmetry": "B2 (∥ b)", "relative_intensity": 29, "raman_active": true, "kinetic_energy": "O 63%, Li 36%"}, {"frequency_cm-1": 394, "symmetry": "B2 (∥ b)", "relative_intensity": 17, "raman_active": true, "kinetic_energy": "Li 69%, O 28%"}, {"frequency_cm-1": 396, "symmetry": "A", "relative_intensity": null, "raman_active": true, "kinetic_energy": "Li 74%, O 24%"}, {"frequency_cm-1": 397, "symmetry": "B1 (∥ c)", "relative_intensity": 0, "raman_active": true, "kinetic_energy": "Li 81%, O 18%"}, {"frequency_cm-1": 409, "symmetry": "B3 (∥ a)", "relative_intensity": 7, "raman_active": true, "kinetic_energy": "O 75%, Si 18%"}, {"frequency_cm-1": 418, "symmetry": "A", "relative_intensity": null, "raman_active": true, "kinetic_energy": "O 68%, Li 25%"}, {"frequency_cm-1": 420, "symmetry": "B2 (∥ b)", "relative_intensity": 10, "raman_active": true, "kinetic_energy": "O 54%, Li 39%"}, {"frequency_cm-1": 444, "symmetry": "B1 (∥ c)", "relative_intensity": 0, "raman_active": true, "kinetic_energy": "Li 38%, O 29%, Si 21%"}, {"frequency_cm-1": 469, "symmetry": "A", "relative_intensity": null, "raman_active": true, "kinetic_energy": "O 60%, Li 34%"}, {"frequency_cm-1": 481, "symmetry": "B2 (∥ b)", "relative_intensity": 1, "raman_active": true, "kinetic_energy": "Li 56%, O 37%"}, {"frequency_cm-1": 492, "symmetry": "B1 (∥ c)", "relative_intensity": 39, "raman_active": true, "kinetic_energy": "Li 58%, O 32%"}, {"frequency_cm-1": 494, "symmetry": "B3 (∥ a)", "relative_intensity": 7, "raman_active": true, "kinetic_energy": "Li 76%"}, {"frequency_cm-1": 498, "symmetry": "B2 (∥ b)", "relative_intensity": 19, "raman_active": true, "kinetic_energy": "Li 56%, O 41%"}, {"frequency_cm-1": 516, "symmetry": "B3 (∥ a)", "relative_intensity": 50, "raman_active": true, "kinetic_energy": "Li 47%, O 42%"}, {"frequency_cm-1": 522, "symmetry": "A", "relative_intensity": null, "raman_active": true, "kinetic_energy": "O 74%, Li 20%"}, {"frequency_cm-1": 539, "symmetry": "B1 (∥ c)", "relative_intensity": 6, "raman_active": true, "kinetic_energy": "Li 78%"}, {"frequency_cm-1": 552, "symmetry": "B3 (∥ a)", "relative_intensity": 15, "raman_active": true, "kinetic_energy": "O 57%, Li 25%, Si 18%"}, {"frequency_cm-1": 555, "symmetry": "B2 (∥ b)", "relative_intensity": 54, "raman_active": true, "kinetic_energy": "O 58%, Si 23%"}, {"frequency_cm-1": 565, "symmetry": "A", "relative_intensity": null, "raman_active": true, "kinetic_energy": "O 63%, Li 22%"}, {"frequency_cm-1": 579, "symmetry": "B1 (∥ c)", "relative_intensity": 34, "raman_active": true, "kinetic_energy": "O 71%, Si 17%"}, {"frequency_cm-1": 610, "symmetry": "B3 (∥ a)", "relative_intensity": 30, "raman_active": true, "kinetic_energy": "O 45%, Be 24%, Li 23%"}, {"frequency_cm-1": 663, "symmetry": "B2 (∥ b)", "relative_intensity": 39, "raman_active": true, "kinetic_energy": "Be 75%, O 17%", "motion": "stretches Be–O"}, {"frequency_cm-1": 670, "symmetry": "B1 (∥ c)", "relative_intensity": 13, "raman_active": true, "kinetic_energy": "Be 78%", "motion": "stretches Be–O"}, {"frequency_cm-1": 727, "symmetry": "B2 (∥ b)", "relative_intensity": 29, "raman_active": true, "kinetic_energy": "Be 61%, O 37%", "motion": "stretches Be–O"}, {"frequency_cm-1": 739, "symmetry": "B1 (∥ c)", "relative_intensity": 69, "raman_active": true, "kinetic_energy": "Be 77%, O 18%", "motion": "stretches Be–O"}, {"frequency_cm-1": 749, "symmetry": "A", "relative_intensity": null, "raman_active": true, "kinetic_energy": "Be 67%, O 20%", "motion": "stretches Be–O"}, {"frequency_cm-1": 752, "symmetry": "B3 (∥ a)", "relative_intensity": 47, "raman_active": true, "kinetic_energy": "Be 65%, O 27%", "motion": "stretches Be–O"}, {"frequency_cm-1": 885, "symmetry": "B1 (∥ c)", "relative_intensity": 20, "raman_active": true, "kinetic_energy": "O 63%, Si 36%", "motion": "stretches Si–O"}, {"frequency_cm-1": 893, "symmetry": "A", "relative_intensity": null, "raman_active": true, "kinetic_energy": "O 89%", "motion": "stretches Si–O"}, {"frequency_cm-1": 908, "symmetry": "B3 (∥ a)", "relative_intensity": 100, "raman_active": true, "kinetic_energy": "O 62%, Si 38%", "motion": "stretches Si–O"}, {"frequency_cm-1": 912, "symmetry": "B2 (∥ b)", "relative_intensity": 18, "raman_active": true, "kinetic_energy": "O 72%, Be 17%", "motion": "stretches Si–O and Be–O"}, {"frequency_cm-1": 927, "symmetry": "B1 (∥ c)", "relative_intensity": 96, "raman_active": true, "kinetic_energy": "O 59%, Si 41%", "motion": "stretches Si–O"}, {"frequency_cm-1": 939, "symmetry": "A", "relative_intensity": null, "raman_active": true, "kinetic_energy": "O 66%, Si 32%", "motion": "stretches Si–O"}, {"frequency_cm-1": 959, "symmetry": "B2 (∥ b)", "relative_intensity": 78, "raman_active": true, "kinetic_energy": "O 61%, Si 28%", "motion": "stretches Si–O"}, {"frequency_cm-1": 1005, "symmetry": "B3 (∥ a)", "relative_intensity": 3, "raman_active": true, "kinetic_energy": "O 60%, Si 39%", "motion": "stretches Si–O"}]}, "structure": {"cell": {"a": 6.842, "b": 6.903, "c": 6.091}, "sites": [["Li", "4a", 0.1819, 0, 0], ["Li", "4b", 0, 0.3035, 0.25], ["Be", "4a", 0.8193, 0, 0], ["Si", "4b", 0, 0.68, 0.25], ["O", "8c", 0.0307, 0.1861, 0.5332], ["O", "8c", 0.1868, 0.466, 0.7808]], "relaxed_in": "r²SCAN", "starting_structure": "a calculated one from the Materials Project"}, "ground_state": {"method": "r²SCAN", "program": "dft", "energy_above_hull_meV_per_atom": 7, "magnetic_order": "none"}, "notes_on_the_results": {"notes": ["The second strongest line, at 927 cm⁻¹, is 96% as strong as the strongest, so a small error could make them change places.", "The Born charges, as means over directions and each element's atoms, are 1.03 for Li, 1.92 for Be, 2.98 for Si and −1.74 for O. A line's dipole needn't follow from the mean Born charges, since their principal values run from −2.35 to −1.35 for O.", "The remaining notes are on the crystal's structure and ground state.", "The crystal lies 7 meV per atom above another structure of this formula, one from the Materials Project in space group Pc."]}, "run_times": {"this_property": ["r²SCAN DFPT Γ-point phonons, permittivity and Born charges with their ground state (16 atoms, 72 k-points, further k-points of its own for the field's response): 30 s on 16 vCPUs (Intel Xeon)."]}}